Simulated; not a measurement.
{"reaction": "[Cu(OH)₄]⁻ + H₂O + H⁺ + e⁻ ⇌ [Cu(OH)₃(H₂O)₂]⁻", "what": "Reduction of Cu(III) with only water's ligands, at a net charge of −1, to Cu(II), with a proton for each electron", "about": "An equilibrium in water at 25 °C and infinite dilution, of the sort that decides what wet etches, cleans and polishes dissolve and keep in solution. A complex here has one central atom, and is given in its lowest form found, with whatever number of bound waters that has. Ions and ligands are crossed to fill series, so many of these species would really precipitate, polymerise or react further, or form too slowly to be seen, and none of that is considered.", "series": ["Reduction of M(III) with only water's ligands, at a net charge of −1, to M(II), with a proton for each electron", "Reduction of Cu(III) with only water's ligands, at a net charge of q, to Cu(II), with a proton for each electron"], "method": {"solvent": "There are two models of the water, both inside a continuum. The fuller one gives each solute 12 explicit outer waters, beyond any that are bound to its centre. The other has no outer waters. The continuum has no hydrogen bonds, and hydrates small or highly charged ions too weakly, so without outer waters a reaction that neutralises charge is often too favourable by many powers of ten.", "structures": "The learned potential OrbMol-v2, with a cheap continuum and corrections from DFT, searched the number of bound waters, the donors, the protons' places, the shape and the conformation. The lowest forms were then relaxed in B3LYP-D4 by PySCF, in C-PCM water with SMD's radii, with def2-SVP on H to F, def2-TZVP on heavier atoms (less the main groups' f functions), and diffuse functions on N, chalcogens and halogens. They were ranked by their free energy in ωB97M-V, the main method, less 8 kJ/mol for each bound water, which is our estimate of its gain from outer waters. The lowest was given outer waters, as were any close second and any likely form with one or two more bound waters, which may last only among outer ones. The lowest of those was then taken, by that method and the potential's vibrations, or by DFT's own where those were in doubt. It's used in every method. The model with no outer waters uses the form from which that cluster was begun, which needn't be its own lowest. Except under its clusters, a species is described below as it is with no outer waters.", "outer_waters": "The learned potential searched about 250 arrangements of the outer waters on that form, and B3LYP-D4 relaxed the whole of the likeliest cluster in which the solute keeps its protons and ligands. Its vibrations are from one-sided differences of DFT's forces, less the potential's estimate of their anharmonic error. A solute X has the chemical potential of X(H₂O)₁₂, less that of (H₂O)₁₂ at a twelfth of the liquid's concentration. One minimum so stands for the liquid's many arrangements. Bound waters may come off as it relaxes, which leaves more than 12 outer ones, and those further ones are subtracted at water's own chemical potential. The solute's conformation isn't searched again among the waters, so it may keep an inner hydrogen bond that they would really open. A free ligand, or an ion with only water's ligands, usually has the mean of two or three independent searches. Any CCSD(T) value with outer waters is ωB97M-V's, plus what CCSD(T) changes in the reaction without them, in which each proton is for this counted as H₃O⁺ less H₂O. There is none if a species has another form among the waters.", "free_energies": "All methods share the terms for nuclear motion: a rigid rotor with B3LYP-D4's unscaled harmonic vibrations, from differences of its forces, with Grimme's free-rotor entropy for modes under about 100 cm⁻¹. Small imaginary wavenumbers, which waters' nearly free turns often give, count as real. The terms include the spin's multiplicity and the symmetry number, which for a complex and its clusters is that of its donors on the nearest ideal polyhedron, halved if it's chiral and its ligand isn't. A linear complex has the whole molecule's, if that is larger. Other forms, conformers and orbital degeneracy aren't counted. Solutes are at 1 mol/L, and water is the pure liquid.", "stand_ins": "So it searched again, with a closed-shell element standing in for the centre, for the forms and outer waters of [Cu(OH)₄]⁻, and for the forms and outer waters of [Cu(OH)₃(H₂O)]⁻. DFT relaxed both results with the real element, and the second was taken if it was clearly lower or a new form.", "energies": "Final energies are single points by PySCF, in the def2-TZVPD basis with density fitting, in SMD's continuum of water at 25 °C, with SMD18's radii for Br and I and at least 2 Å for each metal. Elements past Kr have def2's scalar-relativistic core potentials, and there is no other relativity, no spin–orbit coupling and no counterpoise correction. The second continuum is C-PCM, with 1.2 times the van der Waals radii (1.32 Å for H, and at least 2.4 Å for metals) and no surface tensions. The values in a vacuum are on the same structures. There most ions with two or more negative charges don't bind their last electrons, which only the basis holds in. Open shells are unrestricted. Several fillings of the centre's open shell were tried where its levels lie close.", "water": "With outer waters, a water molecule's chemical potential is the step from (H₂O)₁₂ to (H₂O)₁₃, by the means of about 16 searches of each. Without them, it's that of one molecule in the continuum, at 55.34 mol/L.", "electrons": "The electron is at the standard hydrogen electrode, with H₂ gas at 1 bar calculated in the same method.", "properties": "Charges, spins and Wiberg's bond orders are of ωB97M-V's orbitals in SMD, in intrinsic atomic orbitals that are built on the free atoms' Hartree–Fock orbitals. The frontier levels are that calculation's too, where the lowest empty one is often a diffuse state, and the dipole is about the centre of mass.", "tests": "Of 464 species that were searched again with twice the starts, 13 came out over 14 kJ/mol lower with outer waters, which is 2.5 powers of ten in a constant, and 13 as much higher. The largest fall was 25 kJ/mol. Of 925 searches of outer waters on ions that had several, 1 ended over 25 kJ/mol above their middle one, or the lower of two. Such a stray is left out, but wouldn't be noticed in a complex with a ligand, which nearly always has only one. In 189 reactions with no outer waters, ωB97M-V/def2-QZVPPD was 2.9 kJ/mol from the main method on average (4.2% of their free energies' mean size). In 189 reactions with no outer waters, ωB97M-V by Psi4 was 0.9 kJ/mol from the main method on average (1.3% of their free energies' mean size).", "runs": "The runs below include those on rival forms, whose warnings needn't apply to the forms that are used."}, "results": [{"model": "with 12 outer waters", "equation": "[Cu(OH)₄]⁻ + H₂O + H⁺ + e⁻ ⇌ [Cu(OH)₃(H₂O)₂]⁻", "known_error": "Against 76 potentials that were measured, or follow from measured constants, ωB97M-V's values with 12 outer waters were 0.20 V off on average (34% of their mean size), with a mean error of +0.12. The other methods' average misses were: PBE0-D3(BJ) 0.19, r²SCAN-D4 0.31, CCSD(T) 0.08 (on 12). Between like-charged cases that differ only in the ion or the ligand, the 104 changes were off by 35% of their measured mean size, and 96% of the 83 of 0.2 V or more had the right sign. Within one oxidation state, the 46 changes were off by 14% of their measured mean size, and 100% of the 35 of 0.2 V or more had the right sign. The check of ωB97M-V, whose marks were 0.3 V, 50% and 85%, was passed. For the 6 with this case's charges, the mean error was +0.17, with a standard deviation of 0.39. For the 47 with only water's ligands, the mean error was +0.14, with a standard deviation of 0.27. Too few have this ion to give an error for those.", "scatter": "Independent searches of one solute's outer waters scatter by about 6 kJ/mol, which here is a standard deviation of about 0.05 in the value.", "standard potential against the hydrogen electrode, in V": {"ωB97M-V": 2.07, "PBE0-D3(BJ)": 1.92, "r²SCAN-D4": 1.28}, "agreement": "The 3 methods agree in sign, and span 0.79, or 38% of ωB97M-V's value. They share the structures and the model of the water, whose errors aren't in that spread."}, {"model": "with no outer waters", "equation": "[Cu(OH)₄]⁻ + H⁺ + e⁻ ⇌ [Cu(OH)₃(H₂O)]⁻", "known_error": "Against 76 potentials that were measured, or follow from measured constants, ωB97M-V's values with no outer waters were 0.47 V off on average (83% of their mean size), with a mean error of +0.43. The other methods' average misses were: PBE0-D3(BJ) 0.36, r²SCAN-D4 0.27, LC-ωPBE-D3(BJ) 0.44, CCSD(T) 0.29 (on 12). Between like-charged cases that differ only in the ion or the ligand, the 104 changes were off by 29% of their measured mean size, and 99% of the 83 of 0.2 V or more had the right sign. Within one oxidation state, the 46 changes were off by 18% of their measured mean size, and 100% of the 35 of 0.2 V or more had the right sign. The check of ωB97M-V, whose marks were 0.3 V, 50% and 85%, was missed. For the 6 with this case's charges, the mean error was +0.29, with a standard deviation of 0.45. For the 47 with only water's ligands, the mean error was +0.43, with a standard deviation of 0.37. Too few have this ion to give an error for those.", "standard potential against the hydrogen electrode, in V": {"ωB97M-V": 1.65, "PBE0-D3(BJ)": 1.47, "r²SCAN-D4": 0.81, "LC-ωPBE-D3(BJ)": 1.56}, "agreement": "The 4 methods agree in sign, and span 0.84, or 51% of ωB97M-V's value. They share the structures and the model of the water, whose errors aren't in that spread.", "in_another_continuum": {"ωB97M-V in C-PCM": 1.48}}], "change_per_unit_of_pH_V": -0.059, "free_energy's_parts_kJ_per_mol, with H₂ as the reductant": {"ωB97M-V energy in a vacuum": -102.9, "ωB97M-V SMD solvation": -69.6, "B3LYP-D4 nuclear motion, with spin and symmetry": 13.0, "total with no outer waters": -159.4, "ωB97M-V change to the model with outer waters": -40.1, "total with 12 outer waters": -199.6}, "species": [{"species": "[Cu(OH)₄]⁻", "spin": "singlet", "spins_tried": ["singlet", "triplet"], "coordination_number": 4, "shape": "square planar", "bonds_to_the_centre": [{"donor": "OH", "B3LYP-D4_lengths_Å": [1.836, 1.836, 1.837, 1.837], "ωB97M-V_bond_orders": [0.38, 0.38, 0.38, 0.38]}], "ωB97M-V_charges_e": {"Cu": 1.54, "OH, on average": -0.64}, "most_positive_proton": {"on": "O", "ωB97M-V_charge_e": 0.384, "B3LYP-D4_bond_length_Å": 0.97}, "ωB97M-V_levels_eV": {"highest filled": -10.321, "lowest empty": -1.123}, "ωB97M-V_dipole_D": 0.07, "ωB97M-V_SMD_solvation_energy_kJ_per_mol": -277.8, "B3LYP-D4_zero_point_energy_kJ_per_mol": 139.3, "B3LYP-D4_symmetric_stretch_of_the_bonds_to_the_centre_cm⁻¹": 529, "symmetry_number": 8, "searched": {"relaxations by the learned potential": 1188, "constitutions ranked by DFT": 23, "forms that DFT began to relax": 36}, "B3LYP-D4_harmonic_wavenumbers_cm⁻¹": "135 221 258 262 265 276 280 292 330 474 529 594 596 870 925 928 935 3777 3778 3778 3782", "B3LYP-D4_atoms_Å": "Cu 0.000 0.000 0.000; O -0.740 1.465 0.825; O 0.742 -1.467 -0.821; O -1.410 -1.032 0.567; O 1.411 1.030 -0.564; H -0.123 2.192 0.643; H 0.117 -2.189 -0.651; H -1.985 -0.424 1.058; H 1.979 0.424 -1.066", "its_clusters_with_outer_waters": [{"hydrogen_bonds_given_to_the_outer_waters": 4, "hydrogen_bonds_taken_from_them": 8, "ωB97M-V_charge_on_them_e": -0.47, "B3LYP-D4_bonds_to_the_centre_Å": {"OH": [1.826, 1.838, 1.843, 1.848]}, "ωB97M-V_chemical_potential_less_that_with_no_outer_waters_kJ_per_mol": -2.4}, {"hydrogen_bonds_given_to_the_outer_waters": 1, "hydrogen_bonds_taken_from_them": 6, "ωB97M-V_charge_on_them_e": -0.43, "B3LYP-D4_bonds_to_the_centre_Å": {"OH": [1.83, 1.836, 1.837, 1.838]}, "ωB97M-V_chemical_potential_less_that_with_no_outer_waters_kJ_per_mol": -3.7}, {"hydrogen_bonds_given_to_the_outer_waters": 3, "hydrogen_bonds_taken_from_them": 7, "ωB97M-V_charge_on_them_e": -0.43, "B3LYP-D4_bonds_to_the_centre_Å": {"OH": [1.825, 1.83, 1.841, 1.847]}, "ωB97M-V_chemical_potential_less_that_with_no_outer_waters_kJ_per_mol": -0.9}], "the_first_cluster's_B3LYP-D4_atoms_Å": "Cu 0.000 0.000 0.000; O -0.503 1.272 1.211; O 0.495 -1.288 -1.229; O -1.499 -0.983 0.403; O 1.566 0.912 -0.335; H 0.143 2.013 1.253; H -0.298 -1.801 -1.480; H -2.087 -0.503 1.021; H 2.000 0.476 -1.095; O 0.931 3.646 1.706; H 1.718 3.359 2.224; H 1.254 3.771 0.786; O 1.580 3.520 -0.996; H 2.492 3.716 -1.258; H 1.568 2.542 -0.813; O -3.426 -0.131 2.410; H -2.669 0.018 3.033; H -3.886 -0.920 2.730; O -0.352 -3.063 1.802; H -0.817 -2.335 1.318; H 0.487 -3.174 1.298; O 2.534 -0.506 -2.750; H 3.272 -1.100 -2.544; H 1.743 -0.930 -2.328; O -2.113 -2.588 -1.626; H -2.079 -3.493 -1.282; H -2.072 -2.010 -0.820; O 1.963 -3.048 0.217; H 2.097 -3.839 -0.327; H 1.476 -2.411 -0.370; O 3.056 2.646 3.198; H 3.898 3.084 3.003; H 3.112 1.766 2.743; O -1.125 0.475 3.718; H -0.809 0.761 2.822; H -0.611 -0.343 3.915; O -3.039 2.195 0.779; H -3.485 1.485 1.275; H -2.089 1.933 0.860; O 0.325 -1.860 4.137; H -0.024 -2.401 4.860; H 0.085 -2.351 3.306; O 2.976 0.262 1.886; H 3.824 -0.116 1.609; H 2.502 0.488 1.042"}, {"species": "[Cu(OH)₃(H₂O)]⁻", "spin": "doublet", "spins_tried": ["doublet"], "ωB97M-V_⟨S²⟩": 0.753, "coordination_number": 4, "shape": "square planar", "opposite_each_other": ["H₂O and OH", "OH and OH"], "bonds_to_the_centre": [{"donor": "OH", "B3LYP-D4_lengths_Å": [1.918, 1.922, 1.943], "ωB97M-V_bond_orders": [0.28, 0.27, 0.3]}, {"donor": "H₂O", "B3LYP-D4_lengths_Å": [2.138], "ωB97M-V_bond_orders": [0.12]}], "ωB97M-V_charges_e": {"Cu": 1.37, "H₂O": 0.07, "OH, on average": -0.81}, "ωB97M-V_spin_on_the_centre": 0.69, "most_positive_proton": {"on": "O", "ωB97M-V_charge_e": 0.428, "B3LYP-D4_bond_length_Å": 0.971}, "ωB97M-V_levels_eV": {"highest filled": -8.86, "lowest empty": 0.6}, "ωB97M-V_dipole_D": 5.6, "ωB97M-V_SMD_solvation_energy_kJ_per_mol": -347.3, "B3LYP-D4_zero_point_energy_kJ_per_mol": 161.7, "symmetry_number": 2, "searched": {"relaxations by the learned potential": 528, "constitutions ranked by DFT": 12, "forms that DFT began to relax": 18}, "other_forms": [{"form": "[Cu(OH)₃]⁻", "spin": "doublet", "shape": "T-shaped", "donors": {"OH": 3}, "free_energy_above_it_with_no_outer_waters_kJ_per_mol": {"ωB97M-V": 1.7, "PBE0-D3(BJ)": -3.5, "r²SCAN-D4": 3.6, "LC-ωPBE-D3(BJ)": -4.7}}], "B3LYP-D4_harmonic_wavenumbers_cm⁻¹": "47 109 178 183 198 209 231 234 249 270 403 407 465 492 532 684 731 822 1557 3752 3804 3818 3819 3833", "B3LYP-D4_atoms_Å": "Cu 0.000 0.000 0.000; O 0.523 0.757 -1.930; O -0.318 -0.718 1.777; O 0.697 -1.663 -0.666; O -0.689 1.764 0.298; H 0.440 0.075 -2.616; H -0.075 1.474 -2.198; H -0.726 -0.030 2.322; H 0.626 -2.320 0.040; H -1.043 1.846 1.194", "its_clusters_with_outer_waters": [{"its_form_in_this_cluster": {"form": "[Cu(OH)₃(H₂O)₂]⁻", "spin": "doublet", "shape": "square pyramidal", "donors": {"H₂O": 2, "OH": 3}}, "hydrogen_bonds_given_to_the_outer_waters": 4, "hydrogen_bonds_taken_from_them": 6, "ωB97M-V_charge_on_them_e": -0.43, "B3LYP-D4_bonds_to_the_centre_Å": {"OH": [1.956, 1.958, 1.972], "H₂O": [2.099, 2.46]}, "ωB97M-V_chemical_potential_less_that_with_no_outer_waters_kJ_per_mol": -50.3}, {"hydrogen_bonds_given_to_the_outer_waters": 3, "hydrogen_bonds_taken_from_them": 6, "ωB97M-V_charge_on_them_e": -0.46, "B3LYP-D4_bonds_to_the_centre_Å": {"OH": [1.929, 1.94, 1.961], "H₂O": [2.053]}, "ωB97M-V_chemical_potential_less_that_with_no_outer_waters_kJ_per_mol": -34.6}], "the_first_cluster's_B3LYP-D4_atoms_Å": "Cu 0.000 0.000 0.000; O 0.236 0.413 -2.044; O 0.335 -0.368 1.908; O 0.521 -1.833 -0.451; O -0.274 1.920 0.259; H 0.199 -0.444 -2.522; H -0.495 0.946 -2.441; H 0.021 0.349 2.478; H 0.382 -2.422 0.304; H -0.356 2.113 1.204; O -0.029 -2.247 -2.948; H 0.132 -2.250 -1.952; H 0.861 -2.404 -3.331; O -2.391 2.957 -0.867; H -1.569 2.578 -0.408; H -2.255 3.916 -0.889; O 3.576 1.087 -1.718; H 3.360 1.170 -2.659; H 2.999 1.759 -1.267; O 2.720 -2.577 -3.545; H 2.938 -2.213 -2.649; H 3.073 -1.926 -4.170; O -1.916 1.684 -3.165; H -2.169 2.246 -2.380; H -1.764 2.294 -3.902; O 3.023 -0.689 1.855; H 3.174 -1.021 0.950; H 2.038 -0.549 1.900; O 3.094 -1.551 -1.002; H 3.211 -0.601 -1.238; H 2.119 -1.658 -0.779; O 2.054 2.935 -0.424; H 1.873 3.698 -0.992; H 1.146 2.569 -0.173; O -2.808 -2.818 1.187; H -1.973 -2.845 1.726; H -3.522 -2.706 1.833; O -2.577 -1.045 -3.059; H -1.706 -1.483 -3.164; H -2.398 -0.096 -3.232; O -0.418 -2.783 2.446; H -0.133 -1.814 2.328; H -0.353 -2.972 3.393; O -2.396 -0.487 -0.273; H -2.499 -0.735 -1.217; H -2.567 -1.317 0.229"}], "run_times": ["a search by a learned potential (OrbMol-v2, with a cheap continuum), with single points by B3LYP-D4 in C-PCM water in PySCF, 5 runs (3 to 9 atoms): 18 to 142 s each on 8 vCPUs (AMD EPYC, Intel Xeon).", "relaxation of the likeliest forms by B3LYP-D4 in C-PCM water, in PySCF, 10 runs (3 to 12 atoms): 17 to 1,189 s each on 4 vCPUs (AMD EPYC, Intel Xeon).", "a search by a learned potential (OrbMol-v2, with a cheap continuum), with single points and forces by B3LYP-D4 in C-PCM water in PySCF, 3 runs (12 to 16 atoms): 156 to 166 s each on 8 vCPUs (AMD EPYC, Intel Xeon).", "a search by a learned potential (OrbMol-v2, with a cheap continuum and a closed-shell stand-in for the centre), with single points by B3LYP-D4 in C-PCM water in PySCF, 3 runs (7 to 9 atoms): 51 to 110 s each on 8 vCPUs (AMD EPYC, Intel Xeon).", "a search by a learned potential (OrbMol-v2, with a cheap continuum and a closed-shell stand-in for the centre), with single points and forces by B3LYP-D4 in C-PCM water in PySCF, 3 runs (12 to 16 atoms): 144 to 216 s each on 8 vCPUs (AMD EPYC, Intel Xeon).", "relaxation of the likeliest forms by B3LYP-D4 in C-PCM water, in PySCF, 4 runs (12 to 16 atoms): 302 to 569 s each on 8 vCPUs (AMD EPYC).", "vibrations by B3LYP-D4 in C-PCM water, in PySCF, 5 runs (2 to 10 atoms): 5 to 168 s each on 4 vCPUs (AMD EPYC).", "def2-TZVPD single points in PySCF, in four functionals in SMD water, and in ωB97M-V also in C-PCM and a vacuum, 14 runs (2 to 12 atoms): 5 to 463 s each on 4 vCPUs (AMD EPYC, Intel Xeon).", "a search for forms with more bound waters by a learned potential (OrbMol-v2, with a cheap continuum), with single points by B3LYP-D4 in C-PCM water in PySCF, 2 runs (12 to 16 atoms): 42 to 61 s each on 8 vCPUs (AMD EPYC).", "a search of outer waters by a learned potential (OrbMol-v2, with a cheap continuum), 7 runs (45 to 49 atoms): 396 to 702 s each on 32 vCPUs (AMD EPYC, Intel Xeon).", "relaxation with outer waters by B3LYP-D4 in C-PCM water, in PySCF, 14 runs (45 to 49 atoms): 582 to 2,589 s each on 16 vCPUs (AMD EPYC, Intel Xeon).", "a search of outer waters by a learned potential (OrbMol-v2, with a cheap continuum), with a closed-shell stand-in for the centre, 7 runs (45 to 49 atoms): 498 to 1,669 s each on 32 vCPUs (AMD EPYC, Intel Xeon).", "vibrations with outer waters by B3LYP-D4 in C-PCM water, in PySCF, 7 runs (45 to 46 atoms): 1,203 to 2,221 s each on 32 vCPUs (AMD EPYC, Intel Xeon).", "def2-TZVPD single points in PySCF, in three functionals in SMD water, 7 runs (45 to 49 atoms): 870 to 1,125 s each on 16 vCPUs (AMD EPYC, Intel Xeon).", "relaxation by B3LYP-D4 in C-PCM water, in PySCF (2 atoms): 17 s on 4 vCPUs (AMD EPYC)."]}